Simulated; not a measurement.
{"formula": "Ba2AgOsO6", "space_group": "I4/m", "property": "refractive index and optical absorption", "method": {"name": "r²SCAN by independent particles, moved to HSE06's gap, without excitons, local fields, phonons or spin–orbit coupling", "program": "dft", "known_error": "We have no test on magnets, and in our tests on 54 other crystals with direct gaps over 1.2 eV, it missed the refractive index measured below the gap by 3% on average."}, "notes": ["Spin–orbit coupling, which is left out, may change the gap and this spectrum.", "The onsets share the error of HSE06's gap. In our one test on a magnet of a 4d or 5d metal HSE06's gap was about 2 eV wider than the measured one, and in 44 magnetic insulators of 3d metals it missed by 0.7 eV on average.", "The remaining notes are on the crystal's structure and ground state.", "The magnetic orders were compared without spin–orbit coupling, which is strong on Os, and can change which is lowest.", "r²SCAN can choose the wrong magnetic order, or give one to a crystal that really has none."], "caution": "Some of these results are doubtful; see the notes after them.", "values": {"refractive_index_at_long_wavelengths": 2.81, "electronic_permittivity": 7.91, "refractive_index_at_589_nm": 3.12, "refractive_index_at_589_nm_by_polarisation": {"across c": 3.44, "along c": 2.54}, "birefringence_at_long_wavelengths": 0.211, "birefringence_at_589_nm": 1.176, "abbe_number": null, "onset_of_direct_absorption_at_1_per_μm_eV": 1.24, "onset_above_band_gap_eV": 0.02, "onset_of_direct_absorption_at_10_per_μm_eV": 1.24, "direct_absorption_at_589_nm_per_μm": 29, "efficiency_of_an_ideal_solar_cell_0.5_μm_thick_by_direct_absorption_percent": 32.3}, "structure": {"cell": {"a": 5.834, "c": 8.732}, "sites": [["Ag", "2a", 0, 0, 0], ["Ba", "4d", 0, 0.5, 0.25], ["Os", "2b", 0, 0, 0.5], ["O", "4e", 0, 0, 0.2805], ["O", "8h", 0.2251, 0.3325, 0]], "relaxed_in": "r²SCAN", "starting_structure": "a calculated one, made by putting other elements into a structure from the Materials Project or the Crystallography Open Database and relaxing it with the learned potential PET-OMat"}, "ground_state": {"method": "r²SCAN", "program": "dft", "energy_above_hull_meV_per_atom": 40, "magnetic_order": "antiferromagnetic"}, "notes_on_the_results": {"notes": ["Every transition is moved up by 0.99 eV, which makes the least direct gap 1.24 eV, as in HSE06. The band gap in HSE06 is 1.22 eV, and without phonons nothing is absorbed between the two.", "The transition across r²SCAN's least direct gap is weak: its Kane energy 2|p|²/m is 0.01 eV, as a mean over polarisations (0.00 across c and 0.04 along c). No transition at that point up to 3.0 eV higher has a mean Kane energy of 1 eV. But absorption is strong just above that gap, so the transition across the least direct gap doesn't describe the edge.", "Up to 8 eV, the mean ε₂, smoothed by 0.1 eV, has peaks of 6.7 at 2.1 eV, 7.9 at 4.3 eV, 3.2 at 5.9 eV and 3.1 at 6.6 eV.", "Light of 589 nm lies above the direct gap, so the index there is the real part of a complex one, which we haven't tested and which can change fast with the wavelength. The mean index doesn't rise from 656 nm to 486, where it is 2.90 and 1.94, so it has no Abbe number.", "Sunlight (AM1.5G) offers 39.0 mA/cm² above the band gap of 1.22 eV, of which a film 500 nm thick on a mirror, with no reflection at its front, absorbs 37.9. With only the radiative loss of a perfect absorber with that gap, a film's efficiency would be 32.3%. That is as uncertain as the absorption near the edge.", "The shift exceeds the gap that it corrects, so the strength of the absorption near the edge is uncertain. Where that absorption is strong, the index is uncertain too, even at long wavelengths. In a magnet one shift for all transitions is crude, and those within an ion's own shell, which colour many such crystals, are missing. Its magnetic order, with its orbitals, has less symmetry than the given structure, and so adds to any difference between polarisations. Domains, or warmth, would average that part out. If p, d or f levels of Os form a band edge, spin–orbit coupling mixes them, which can brighten a weak or forbidden transition, though not one that parity forbids.", "The order of its spins splits polarisations that the given structure makes alike, so the spread of the onsets is unsure, and the birefringence may owe something to that order.", "HSE06 can hold up moments and open a false gap in a compound of a 4d or 5d metal that is really a metal, as many ruthenates and molybdates are.", "The remaining notes are on the crystal's structure and ground state.", "In its magnetic order, a distortion strains the crystal by up to 1.0% and shifts atoms by up to 0.02 Å, which is averaged out in the structure that is given.", "Without a U, the gap in r²SCAN of a compound with moments on an open d shell can be several times too narrow."]}, "run_times": {"this_property": ["HSE06 single point with band energies (20 atoms, 30 k-points, bands at 5 k-points, spin-polarised): 83 s on 16 vCPUs (AMD EPYC).", "r²SCAN single point with independent-particle optics (20 atoms, 288 k-points, 72-point k-mesh for the optics, 184 bands, k·p interpolation between the k-points, spin-polarised): 2.0 min on 16 vCPUs (Intel Xeon).", "r²SCAN single point with independent-particle optics (20 atoms, 288 k-points, 1 k-point for the optics, 54 empty bands, spin-polarised): 84 s on 16 vCPUs (Intel Xeon).", "Together these used 77 vCPU-minutes."]}}